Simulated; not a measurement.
{"formula": "Ac2CoPuO8", "space_group": "P-1", "property": "relaxed structure and formation energy", "method": {"name": "r²SCAN+U (U = 2.3 eV on Co)", "program": "dft", "known_error": "On oxides and halides with a U in our tests, it missed measured formation enthalpies by 0.03 eV per atom and volumes by 1% on average."}, "notes": ["A learned potential took the relaxation's first steps, and DFT finished it. No distortion of lower symmetry was looked for, except any that an order of spins or orbitals brings, so the crystal may be unstable against one.", "The values with spin–orbit coupling rest on a further run, with no atom moved and the spins started along c. All the others leave it out. With Pa to Cm we haven't tested the coupling's effect on the formation energy against measurement, and it can differ much between functionals and between programs.", "The hull is built from a list of measured and predicted phases of these elements, in the same method. Most of those were relaxed by a learned potential and then loosely by DFT, which in a few left the potential's cell as it was.", "The energies of the metals with a U, and of O₂, F₂ and Cl₂, each have a shift that is fitted to measured formation enthalpies.", "The density takes Pu's mass number as 244.", "A label such as O1 counts that element's sites, in the structure's order.", "Our list of phases has no other structure of this formula, so none was compared.", "A partly filled 5f shell has several states in r²SCAN, and a calculation can end in one that is up to 0.1 eV per atom above the lowest, with another gap and another ranking of the magnetic orders.", "The moments on plutonium are the spins alone, without the orbital moment, which opposes the spin and is usually as large or larger. The real moments on plutonium, and their order, may be quite different, or they may vanish.", "Actinium and plutonium have no stable isotopes, so this crystal is radioactive.", "r²SCAN+U can choose the wrong magnetic order, or give one to a crystal that really has none."], "caution": "Some of these results are doubtful; see the notes after them.", "structure": {"cell": {"a": 4.614, "b": 5.312, "c": 7.719, "alpha": 78.79, "beta": 83.9, "gamma": 79.74}, "sites": [["Co", "1a", 0, 0, 0], ["Ac", "2i", 0.4434, 0.4172, 0.7717], ["Pu", "1b", 0, 0, 0.5], ["O", "2i", 0.0113, 0.1611, 0.7587], ["O", "2i", 0.1112, 0.2856, 0.3438], ["O", "2i", 0.3108, 0.7574, 0.9543], ["O", "2i", 0.3849, 0.7864, 0.4987]], "relaxed_in": "r²SCAN+U (U = 2.3 eV on Co)", "before_relaxation": {"source": "a calculated one from the Alexandria database", "space_group": "P-1", "cell": {"a": 4.6, "b": 5.411, "c": 7.749, "alpha": 78.58, "beta": 83.54, "gamma": 79.61}, "sites": [["Co", "1a", 0, 0, 0], ["Ac", "2i", 0.4415, 0.4251, 0.7701], ["Pu", "1b", 0, 0, 0.5], ["O", "2i", 0.0208, 0.1554, 0.7554], ["O", "2i", 0.1109, 0.2868, 0.3387], ["O", "2i", 0.3011, 0.7483, 0.9607], ["O", "2i", 0.3914, 0.7847, 0.4951]]}}, "values": {"formation_energy_eV_per_atom": -2.733, "energy_above_hull_meV_per_atom": 96, "band_gap_eV": 0.85, "gap_is_direct": false, "least_direct_gap_eV": 1.25, "density_g_per_cm3": 8.07, "volume_Å3_per_atom": 15.18, "magnetic_order": "ferromagnetic", "kind_of_order_is_decided_in_this_method": false, "net_moment_μB_per_formula_unit": 3.0, "formation_energy_with_spin_orbit_eV_per_atom": -2.775, "band_gap_with_spin_orbit_eV": 0.77, "dimensions_of_bonding": 3, "is_polar": false, "nearest_neighbours_Å": {"Co–O": 1.8, "Pu–O": 1.86, "Ac–O": 2.45}, "neighbours": {"Co": "4 O (2 at 1.80 and 2 at 1.89 Å) and 4 Ac (2 at 3.40 and 2 at 3.47 Å) [CoO₄ square]", "Ac": "8 O at 2.45 to 2.89 Å and 2 Co at 3.40 and 3.47 Å [1 more O at 3.65 Å]", "Pu": "6 O (2 at 1.86, 2 at 1.93 and 2 at 2.33 Å) [PuO₆ octahedron, uneven bonds, angles 81 to 99°]", "O1": "1 Co at 1.89 Å, 1 Pu at 2.33 Å and 2 Ac at 2.63 and 2.73 Å", "O2 and O4": "1 Pu at 1.86 to 1.93 Å and 2 Ac at 2.52 to 2.89 Å", "O3": "1 Co at 1.80 Å and 2 Ac at 2.45 and 2.46 Å"}, "shortest_distances_of_other_pairs_Å": {"Ac–Pu": 3.78, "Co–Pu": 3.86, "Ac–Ac": 3.9}, "lowest_mixture_of_other_formulas": [{"formula": "AcPuO5", "space_group": "C2/c", "share_of_atoms": 0.583, "formation_energy_eV_per_atom": -3.03, "structure_is_from": "Alexandria"}, {"formula": "AcCoO3", "space_group": "C2/c", "share_of_atoms": 0.417, "formation_energy_eV_per_atom": -2.548, "structure_is_by_analogy": true}], "energy_above_that_mixture_meV_per_atom": 96}, "notes_on_the_results": {"notes": ["Through its 4 O, Co shares edges with 2 Ac, and corners with 4 Ac and 2 Pu. Through its 8 O, Ac shares edges with 1 Co, 4 Ac and 2 Pu, and corners with 2 Co and 2 Pu. Through its 6 O, Pu shares edges with 4 Ac, and corners with 2 Co and 4 Ac.", "The formation energy is relative to Co's fitted energy, fcc Ac, distorted δ-Pu (not its usual form, antiferromagnetic in r²SCAN, unlike the real metal) and O₂'s fitted energy.", "The magnetic order is undecided, since the lowest states are too close to rank with confidence.", "The gap depends on the order: in r²SCAN+U and on the same k-points, another state, with opposed spins and no net moment, has a gap that is 0.15 eV wider.", "Occupations of the d shells' natural orbitals, out of 1 for each spin, with U = 2.3 eV on Co: Co, majority 1.00 × 2, 0.99, 0.95, 0.58 and minority 0.99, 0.94, 0.42, 0.14, 0.12.", "The electrons with a U may settle in several states, and this is the lowest that a search found in this cell.", "The band gap runs from the top of the valence bands at a point near k = (0.02, 0.43, 0.21) in the minority spin to the bottom of the conduction bands at the zone-boundary point k = (0.5, 0.5, 0.5) in the other. The least direct gap within one spin lies at a point near k = (0.05, 0.46, 0.27). r²SCAN puts the filled 5f levels of plutonium too high and the empty ones too low, so the real gap may be much wider than r²SCAN's, as it was by 1.5 to 2 eV in our tests of three dioxides. Here k is in the reciprocal axes of the conventional cell."]}, "run_times": {"relaxation_and_ground_state": ["The learned potential PET-OMat, first guess at the structure, which DFT may not use (12 atoms): 11 s on 4 vCPUs (Intel Xeon).", "r²SCAN+U single point, 7 runs (12 atoms): from 31 s (32 k-points, spin-polarised, light settings) to 1.8 min (60 k-points, spin-polarised) on 4 vCPUs (Intel Xeon), summing to 8.7 min.", "r²SCAN+U single point, 44 runs (spin-polarised): from 16 s (12 atoms, 120 k-points, light settings) to 7.0 min (24 atoms, 72 k-points, light settings) on 16 vCPUs, summing to 80 min.", "r²SCAN+U search for the lowest filling of the orbitals, 3 runs (12 atoms, 18 k-points, spin-polarised, light settings): 43 s to 5.0 min each on 4 vCPUs (Intel Xeon), summing to 10 min.", "r²SCAN+U relaxation (12 atoms, 108 k-points, spin-polarised, 11 steps): 4.7 min on 16 vCPUs (Intel Xeon).", "r²SCAN+U single point with band energies, 4 runs (12 atoms, spin-polarised): from 32 s (72 k-points, bands at 19 k-points) to 2.3 min (240 k-points, bands at 383 k-points) on 16 vCPUs, summing to 5.2 min.", "r²SCAN+U+SOC single point with band energies (12 atoms, 72 k-points, bands at 19 k-points): 7.0 min on 16 vCPUs (Intel Xeon).", "Together these used 27 vCPU-hours."]}}